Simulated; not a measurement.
{"formula": "Ba2GaAl4Si3", "space_group": "P-4m2", "property": "plasma frequency and Fermi velocity", "method": {"name": "r²SCAN", "program": "The DFT code and BoltzTraP2 26.3.1", "known_error": "In our tests on 28 metals, its plasma frequencies missed the measured ones by 13% in the median and were mostly too high, most of all in the magnets Fe and FeSn, at 1.7 and 2.6 times the measured."}, "notes": ["BoltzTraP2 interpolated the bands from 243 irreducible k-points. The sums over the Fermi surface are at 300 K, without spin–orbit coupling. The plasma frequency is Drude's, unscreened. All electrons are taken to have one mean free path λ, which isn't calculated. Correlations that make electrons heavier are left out."], "structure": {"cell": {"a": 4.666, "c": 10.168}, "sites": [["Ba", "2g", 0, 0.5, 0.243], ["Ga", "1a", 0, 0, 0], ["Al", "1c", 0.5, 0.5, 0.5], ["Al", "1d", 0, 0, 0.5], ["Al", "2g", 0, 0.5, 0.8792], ["Si", "1b", 0.5, 0.5, 0], ["Si", "2g", 0, 0.5, 0.6202]], "relaxed_in": "r²SCAN", "starting_structure": "a calculated one from the Alexandria database"}, "values": {"plasma_frequency_eV": 5.0, "rms_fermi_velocity_1e5_m_per_s": 8.06, "resistivity_times_mean_free_path_1e-16_ohm_m2": 17.7, "lowest_plasma_frequency_eV": 1.54, "highest_plasma_frequency_eV": 6.02, "resistivity_times_mean_free_path_along_best_axis_1e-16_ohm_m2": 12.5, "resistivity_times_mean_free_path_along_worst_axis_1e-16_ohm_m2": 102}, "ground_state": {"method": "r²SCAN", "program": "dft", "energy_above_hull_meV_per_atom": 90, "magnetic_order": "none"}, "notes_on_the_results": {"notes": ["The plasma frequency is 6.02 eV in the ab plane and 1.54 along c, with a root mean square of 5.00. On their own k-mesh, these sums have 0.33 states per eV and atom at the Fermi level.", "The resistivity times λ is 12.5 × 10⁻¹⁶ Ω m² in the ab plane and 102 along c, with a harmonic mean of 17.7."]}, "run_times": {"this_property": ["r²SCAN single point with band energies (10 atoms, 196 k-points, bands at 50 k-points): 28 s on 4 vCPUs (Intel Xeon).", "r²SCAN single point with band energies, 4 runs (10 atoms, 196 k-points): from 8 s (bands at 105 k-points) to 18 s (bands at 243 k-points) on 16 vCPUs (Intel Xeon), summing to 55 s.", "BoltzTraP2, band interpolation and Boltzmann transport, 3 runs (10 atoms, 6 bands): from 6 s (50 irreducible k-points) to 11 s (243 irreducible k-points) on 4 vCPUs (AMD EPYC), summing to 26 s.", "Together these used 18 vCPU-minutes."]}}